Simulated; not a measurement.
{"formula": "Sc6Ir5Ag", "space_group": "Immm", "property": "optical response and colour of a metal", "method": {"name": "r²SCAN", "program": "dft", "known_error": "In our tests on 21 metals, its reflectance near 633 nm missed the measured one by 4 percentage points in the median, but by 19 to 28 in copper, TiN and AuAl₂, and in an earlier test by 38 in VN."}, "notes": ["The spectrum is that of independent particles, without local fields or spin–orbit coupling. The free electrons' damping isn't calculated, but taken as 0.1 eV. The transitions between bands are smeared by 0.1 eV, and their lifetimes, which would smooth peaks and dips, are left out.", "A reflectance is a flat surface's at normal incidence, and the colour is that of its mirror reflection in daylight. They and ε are means over polarisations. The film is free-standing and has that mean ε, and the sunlight is AM1.5G. The sphere is far smaller than the wavelength, and a value for a range is a mean over photon energy. The dip is the lowest clear local minimum from 390 to 750 nm, and its place is only rough.", "The lowest plasmon is taken as the first energy at which ε₁ rises through zero with an ε₂ under 2, or under 5 if that zero is sharp. The strongest peak of energy loss can lie far higher. Over 8 eV ε₁ often grazes zero, so the plasmon can be many eV wide, and another zero could have counted. Its energy hasn't been tested against measurement."], "values": {"unscreened_plasma_energy_of_free_electrons_eV": 3.8, "least_unscreened_plasma_energy_over_polarisations_eV": 2.91, "polarisation_of_plasmon_and_onset": "along c", "lowest_plasmon_eV": 12.6, "interband_onset_eV": null, "reflectance_percent": {"450 nm": 33, "550 nm": 50, "633 nm": 59, "650 nm": 61}, "permittivity_at_633_nm": {"ε1": -6.6, "ε2": 12}, "dip_in_reflectance": {"wavelength_nm": 400, "reflectance_percent": 30}, "interband_ε2": {"0.5 eV": 87, "0.75 eV": 85, "1 eV": 52, "1.25 eV": 37, "1.5 eV": 21, "2 eV": 12, "3 eV": 7.2, "5 eV": 15}, "plasmonic_quality_−ε1/ε2_at_633_nm": 0.55, "colour_CIELAB": {"L*": 76, "a*": 3, "b*": 20, "C*": 20}, "sunlight_absorbed_by_an_opaque_piece_percent": 39, "daylight_through_a_10_nm_film_percent": 41, "width_of_hyperbolic_range_eV": 0.0, "absorption_of_a_small_sphere_in_water_um2_per_um3": {"400 to 700 nm": 23, "700 to 1350 nm": 4.3}, "mean_interband_ε2_from_800_to_2500_nm": 55}, "structure": {"cell": {"a": 4.616, "b": 6.377, "c": 13.877}, "sites": [["Sc", "4g", 0, 0.2441, 0], ["Sc", "8l", 0, 0.2525, 0.3301], ["Ir", "2b", 0, 0.5, 0.5], ["Ir", "4i", 0, 0, 0.1656], ["Ir", "4j", 0.5, 0, 0.3338], ["Ag", "2c", 0.5, 0.5, 0]], "relaxed_in": "r²SCAN", "starting_structure": "a calculated one from the Alexandria database"}, "ground_state": {"method": "r²SCAN", "program": "dft", "energy_above_hull_meV_per_atom": 19, "magnetic_order": "none"}, "notes_on_the_results": {"notes": ["The free electrons' plasma energy is 3.80 eV (4.1 along a, 2.9 along b and 4.2 along c). The plasmon is given for light polarised along c, where the crystal conducts best. That polarisation's ε₁ first rises through zero at 2.54 eV, but with an ε₂ of 6.8 that is too damped to count as a plasmon. The lowest zero that is sharp, or has little loss, is the plasmon at 12.60 eV.", "Up to 8 eV, the mean ε₂ of the transitions between bands has a local peak of 19 at 4.5 eV. For light polarised along c, the ε₂ of the transitions between bands is already over 1 at 0.3 eV, the lowest energy that is looked at, so no onset is given. A clear window, in which it stays under 1 just above the plasmon, is looked for only where the plasmon lies under 5 eV.", "At 633 nm, depending on the polarisation, it reflects 61% along a, 60% along b and 58% along c, a contrast of 3 points.", "Between 0.5 and 5 eV, a small sphere of it in water absorbs with its most prominent peak at 2.42 eV, where its cross-section for each volume is 30 μm² per μm³ and ε is −1.6 + 7.4i for the polarisation that absorbs most. The sphere's plasmon needs ε₁ near −3.5 and a small ε₂.", "From 0.34 eV to 0.78 eV, ε₁ is negative for one polarisation and positive for another, and that is the widest of several such stretches. But to count as hyperbolic it has to be larger in size than ε₂ in both, and no such range is 0.05 eV wide. Within that stretch it comes nearest at 0.48 eV, where ε is −22 + 104i along a, 31 + 81i along b and −44 + 113i along c."]}, "run_times": {"this_property": ["r²SCAN single point with independent-particle optics (12 atoms, 320 k-points, 160-point k-mesh for the optics, 202 bands, k·p interpolation between the k-points): 3.1 min on 4 vCPUs (AMD EPYC)."]}}